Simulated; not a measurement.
{"formula": "MgPd4GaAl2", "space_group": "R-3m", "property": "orbital make-up of the electronic states", "method": {"name": "r²SCAN, with Löwdin's projections of the states", "program": "our DFT code", "known_error": "In our tests on 61 crystals, our DFT code and VASP agreed within 0.05 eV on a centre and 1 point on a share nine times in ten, but another choice of orbitals often changes a share by 10 to 60% of itself, and typically moves a centre by 0.1 eV, or by 0.3 for an early metal's d and 0.7 for a metal's p."}, "notes": ["Our DFT code projects the states on free atoms' orbitals, made orthogonal by Löwdin's method, and our own script averages over energy, so counts and shares are approximate.", "A shell's centre is the mean energy of the middle 80% of its filled states, over all its element's atoms, and its marks are the means around their 10% and 90% points. Its count includes its share of the bonds, so a formally empty shell has one too.", "Energies are from the Fermi level, and states are counted down to −12 eV, or −17 for Ga 4s, Ga 4p and Al 3p. A shell may have gaps between its marks, so its centre is a mean and needn't be a level. Weight in a distant band can pull a mark far out, and the centre too.", "Densities of states are of both spins, and are converged to about 5%, except beside narrow peaks and in dips. Those at the Fermi level are averaged over about 0.1 eV, so beside a steep edge they take in its tail.", "The rest of the states lies in shells that aren't named, such as most elements' outer s, or in no orbital, as between the atoms. Most metals' empty p shells aren't projected on, so their neighbours' counts and shares take in part of that weight."], "structure": {"cell": {"a": 4.358, "c": 21.284}, "sites": [["Mg", "3a", 0, 0, 0], ["Pd", "6c", 0, 0, 0.1278], ["Pd", "6c", 0, 0, 0.3786], ["Ga", "3b", 0, 0, 0.5], ["Al", "6c", 0, 0, 0.2517]], "relaxed_in": "r²SCAN", "starting_structure": "a calculated one from the Alexandria database"}, "values": {"filled_shells": {"Pd 4d": {"electrons_per_atom": 9.4, "centre_eV": -3.83, "lower_mark_eV": -5.6, "upper_mark_eV": -2.2}, "Ga 4s": {"electrons_per_atom": 1.0, "centre_eV": -7.88, "lower_mark_eV": -9.8, "upper_mark_eV": -3.0}, "Ga 4p": {"electrons_per_atom": 2.3, "centre_eV": -4.29, "lower_mark_eV": -7.7, "upper_mark_eV": -0.7}, "Al 3p": {"electrons_per_atom": 2.3, "centre_eV": -3.84, "lower_mark_eV": -7.3, "upper_mark_eV": -0.6}}, "states_at_the_fermi_level_per_eV_per_atom": 0.3, "mean_states_per_eV_per_atom_in_ranges_from_the_fermi_level": {"−1.5 to 0 eV": 0.35, "−0.3 to 0 eV": 0.32, "0 to 0.3 eV": 0.3, "0 to 1.5 eV": 0.26}, "shares_at_the_fermi_level_percent": {"Pd 4d": 33, "Al 3p": 30, "Ga 4p": 11, "Ga 4s": 3, "the rest": 23}, "states_at_the_fermi_level_per_eV_per_atom_of_its_element": {"Pd 4d": 0.2, "Ga 4s": 0.072, "Ga 4p": 0.26, "Al 3p": 0.36}}, "ground_state": {"method": "r²SCAN", "program": "our DFT code", "energy_above_hull_meV_per_atom": 29, "magnetic_order": "none"}, "notes_on_the_results": {"notes": ["Within 1.5 eV of the Fermi level the density of states, per eV and atom and averaged over about 0.1 eV, is highest (0.62) at −0.85 eV. It stays above half of that from −1.03 to −0.12 eV. Within 1.5 eV of the Fermi level it is lowest (0.15) at the lower end of that range."]}, "run_times": {"this_property": ["Our DFT code, r²SCAN single point with density of states (8 atoms, 10×10×10 k-mesh, 18×18×18 k-mesh for the density of states): 24 s on 16 vCPUs (AMD EPYC)."]}}